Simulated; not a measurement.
{"material": "Si₀.₈₁₂₅Ge₀.₁₈₇₅/Si₀.₃₁₂₅Ge₀.₆₈₇₅ on Si₀.₃₁₂₅Ge₀.₆₈₇₅(001)", "family": "junctions of silicon, germanium and tin", "design": {"substrate": "Si0.3125Ge0.6875", "face": "001", "first": "Si0.8125Ge0.1875", "second": "Si0.3125Ge0.6875"}, "junction": "Si₀.₈₁₂₅Ge₀.₁₈₇₅/Si₀.₃₁₂₅Ge₀.₆₈₇₅ on Si₀.₃₁₂₅Ge₀.₆₈₇₅(001)", "substrate": "Si0.3125Ge0.6875", "face": "001", "method": "VASP. Each layer is strained to the substrate's lattice and relaxed in r²SCAN+rVV10. Its band edges are HSE06's, plus the shift that spin–orbit coupling gives the valence edge in r²SCAN. A superlattice of the two, relaxed in r²SCAN, lines them up. An alloy's conduction edge is the centre of its lowest unfolded valley. Its valence edge comes from the centre of its cell's three top levels, split again by the standard three-band formula, with its parents' calculated splitting under this strain and the cell's own strength of spin–orbit coupling.", "check_against_measurements": {"summary": "Against 19 measured junctions on (001), the barrier for holes missed by 0.10 eV on average, which passed narrowly. Most were measured by only one laboratory each, 17 have pure silicon as one side, and only three differ in tin, by up to 10%. The four barriers for electrons all join silicon to alloys with at most 35% germanium, so those in germanium-rich or tin alloys are unchecked, as are junctions of germanium with its tin alloys, the (110) face and the gaps.", "properties": {"barrier for holes": {"bar": "met", "least_change_taken_as_resolved": "0.2 eV"}, "barrier for electrons": {"bar": "missed, with only four measured junctions against the six needed, though those were 0.05 eV off on average", "least_change_taken_as_resolved": "0.2 eV"}}}, "limits": "The atoms are at rest and the interfaces abrupt. Each layer is taken as coherent and uniform, whether or not it could be grown so. This method's gaps are mostly too small, by up to about 0.3 eV in cubic III–V compounds, 0.5 in cubic II–VI ones and 0.9 in ZnO, so it can close a narrow gap that is really open. Against the centre of the top levels in cells of 256 atoms, in r²SCAN without spin–orbit coupling, an alloy's valence edge was mostly within 0.04 eV, but up to 0.12 too low in alloys of very unlike anions, whose highest, partly localised level lay up to 0.18 above it. The small cell also mixes the valleys, so the conduction edge can lie 0.3 eV above the cell's lowest level, and is then uncertain by about 0.1.", "definition": "A barrier is the step in energy that a carrier meets in passing from the first layer into the second, as the mean of the superlattice's two interfaces. For electrons it is the second layer's conduction edge less the first's, and for holes the first layer's valence edge less the second's.", "barriers_eV": {"HSE06": {"electrons": 0.474, "holes": -0.206}, "HSE06 with spin–orbit coupling": {"electrons": 0.474, "holes": -0.271}}, "alignment_as_calculated": "of type II, with electrons in the first layer and holes in the second, whose edges lie 0.46 eV apart", "first_layer": {"material": "Si0.8125Ge0.1875", "cell": "one special quasirandom structure of 32 atoms", "unstrained_a_by_Vegards_law_A": 5.473, "mean_strain_in_plane_percent": 1.99, "strain_along_growth_axis_percent": -1.62, "mean_tensile_stress_in_plane_GPa": 3.5, "mean_bond_lengths_A": {"Ge–Ge": 2.453, "Si–Ge": 2.409, "Si–Si": 2.376}, "band_gap_eV": {"HSE06": 0.736, "HSE06 with spin–orbit coupling": 0.729}, "HSE06_valleys_above_conduction_edge_eV": {"Δ": [0.34, 0.34, 0.0], "X": [0.43, 0.43, 0.16], "L": [0.9, 0.89, 0.89, 0.9], "Γ": [2.21]}, "splitting_of_top_two_valence_bands_from_its_parents_under_this_strain_eV": 0.228, "small_cells_own_highest_level_above_the_valence_edge_eV": -0.002, "structure_before_relaxing": {"cell_A": [[7.894, 0.0, 0.0], [0.0, 7.894, 0.0], [0.0, 0.0, 10.745]], "symbols": ["Si", "Si", "Si", "Si", "Si", "Si", "Ge", "Si", "Si", "Ge", "Si", "Si", "Si", "Si", "Si", "Si", "Si", "Ge", "Ge", "Si", "Si", "Si", "Si", "Ge", "Si", "Si", "Si", "Si", "Si", "Si", "Si", "Ge"], "positions_A": [[0.0, 0.0, 0.672], [1.974, 0.0, 2.015], [1.974, 1.974, 3.358], [0.0, 1.974, 4.701], [0.0, 0.0, 6.044], [1.974, 0.0, 7.387], [1.974, 1.974, 8.73], [0.0, 1.974, 10.073], [0.0, 3.947, 0.672], [1.974, 3.947, 2.015], [1.974, 5.921, 3.358], [0.0, 5.921, 4.701], [0.0, 3.947, 6.044], [1.974, 3.947, 7.387], [1.974, 5.921, 8.73], [0.0, 5.921, 10.073], [3.947, 0.0, 0.672], [5.921, 0.0, 2.015], [5.921, 1.974, 3.358], [3.947, 1.974, 4.701], [3.947, 0.0, 6.044], [5.921, 0.0, 7.387], [5.921, 1.974, 8.73], [3.947, 1.974, 10.073], [3.947, 3.947, 0.672], [5.921, 3.947, 2.015], [5.921, 5.921, 3.358], [3.947, 5.921, 4.701], [3.947, 3.947, 6.044], [5.921, 3.947, 7.387], [5.921, 5.921, 8.73], [3.947, 5.921, 10.073]]}, "structure_after_relaxing": {"cell_A": [[7.894, 0.0, 0.0], [0.0, 7.894, 0.0], [0.0, 0.0, 10.768]], "symbols": ["Si", "Si", "Si", "Si", "Si", "Si", "Ge", "Si", "Si", "Ge", "Si", "Si", "Si", "Si", "Si", "Si", "Si", "Ge", "Ge", "Si", "Si", "Si", "Si", "Ge", "Si", "Si", "Si", "Si", "Si", "Si", "Si", "Ge"], "positions_A": [[0.023, -0.006, 0.653], [1.967, -0.001, 2.03], [1.971, 1.949, 3.391], [0.026, 1.973, 4.741], [-0.003, -0.008, 6.051], [1.966, -0.028, 7.378], [1.948, 1.978, 8.724], [-0.025, 1.974, 10.104], [-0.025, 3.954, 0.653], [1.966, 3.947, 2.029], [1.97, 5.944, 3.389], [-0.002, 5.92, 4.715], [0.006, 3.954, 6.051], [1.967, 3.976, 7.378], [1.948, 5.917, 8.723], [0.002, 5.921, 10.078], [3.923, -0.007, 0.693], [5.927, -0.03, 2.015], [5.924, 1.999, 3.392], [3.922, 1.973, 4.743], [3.951, -0.008, 6.063], [5.929, -0.001, 7.393], [5.946, 1.969, 8.725], [3.974, 1.974, 10.107], [3.97, 3.956, 0.693], [5.927, 3.976, 2.015], [5.924, 5.897, 3.39], [3.95, 5.92, 4.717], [3.943, 3.954, 6.063], [5.929, 3.947, 7.393], [5.945, 5.924, 8.723], [3.943, 5.921, 10.079]]}}, "second_layer": {"material": "Si0.3125Ge0.6875", "cell": "one special quasirandom structure of 32 atoms", "unstrained_a_by_Vegards_law_A": 5.582, "mean_strain_in_plane_percent": 0.0, "strain_along_growth_axis_percent": -0.23, "mean_tensile_stress_in_plane_GPa": 0.2, "mean_bond_lengths_A": {"Ge–Ge": 2.44, "Si–Ge": 2.4, "Si–Si": 2.364}, "band_gap_eV": {"HSE06": 1.004, "HSE06 with spin–orbit coupling": 0.931}, "HSE06_valleys_above_conduction_edge_eV": {"Δ": [0.05, 0.05, 0.0], "X": [0.15, 0.15, 0.09], "L": [0.2, 0.2, 0.21, 0.21], "Γ": [0.9]}, "splitting_of_top_two_valence_bands_from_its_parents_under_this_strain_eV": 0.0, "small_cells_own_highest_level_above_the_valence_edge_eV": 0.001, "structure_before_relaxing": {"cell_A": [[7.894, 0.0, 0.0], [0.0, 7.894, 0.0], [0.0, 0.0, 11.164]], "symbols": ["Si", "Si", "Ge", "Ge", "Si", "Ge", "Si", "Si", "Si", "Ge", "Ge", "Ge", "Ge", "Ge", "Si", "Ge", "Ge", "Ge", "Ge", "Si", "Ge", "Ge", "Ge", "Ge", "Ge", "Ge", "Ge", "Ge", "Ge", "Ge", "Si", "Si"], "positions_A": [[0.0, 0.0, 0.698], [1.974, 0.0, 2.093], [1.974, 1.974, 3.489], [0.0, 1.974, 4.884], [0.0, 0.0, 6.28], [1.974, 0.0, 7.675], [1.974, 1.974, 9.071], [0.0, 1.974, 10.466], [0.0, 3.947, 0.698], [1.974, 3.947, 2.093], [1.974, 5.921, 3.489], [0.0, 5.921, 4.884], [0.0, 3.947, 6.28], [1.974, 3.947, 7.675], [1.974, 5.921, 9.071], [0.0, 5.921, 10.466], [3.947, 0.0, 0.698], [5.921, 0.0, 2.093], [5.921, 1.974, 3.489], [3.947, 1.974, 4.884], [3.947, 0.0, 6.28], [5.921, 0.0, 7.675], [5.921, 1.974, 9.071], [3.947, 1.974, 10.466], [3.947, 3.947, 0.698], [5.921, 3.947, 2.093], [5.921, 5.921, 3.489], [3.947, 5.921, 4.884], [3.947, 3.947, 6.28], [5.921, 3.947, 7.675], [5.921, 5.921, 9.071], [3.947, 5.921, 10.466]]}, "structure_after_relaxing": {"cell_A": [[7.894, 0.0, 0.0], [0.0, 7.894, 0.0], [0.0, 0.0, 11.138]], "symbols": ["Si", "Si", "Ge", "Ge", "Si", "Ge", "Si", "Si", "Si", "Ge", "Ge", "Ge", "Ge", "Ge", "Si", "Ge", "Ge", "Ge", "Ge", "Si", "Ge", "Ge", "Ge", "Ge", "Ge", "Ge", "Ge", "Ge", "Ge", "Ge", "Si", "Si"], "positions_A": [[0.03, 0.025, 0.684], [1.952, 0.001, 2.054], [1.992, 1.943, 3.469], [0.004, 1.944, 4.902], [0.004, -0.006, 6.291], [1.946, 0.003, 7.692], [1.938, 1.969, 9.077], [0.03, 1.97, 10.469], [0.006, 3.922, 0.663], [1.947, 3.946, 2.06], [1.957, 5.951, 3.444], [0.009, 5.952, 4.897], [0.008, 3.956, 6.286], [1.974, 3.944, 7.716], [1.991, 5.925, 9.071], [0.005, 5.924, 10.449], [3.917, -0.03, 0.678], [5.945, 0.006, 2.049], [5.901, 1.969, 3.493], [3.941, 1.969, 4.868], [3.942, 0.026, 6.267], [5.946, -0.024, 7.669], [5.958, 1.965, 9.082], [3.918, 1.965, 10.42], [3.944, 3.977, 0.656], [5.949, 3.941, 2.054], [5.938, 5.925, 3.467], [3.938, 5.925, 4.859], [3.937, 3.92, 6.26], [5.918, 3.971, 7.691], [5.904, 5.929, 9.076], [3.943, 5.93, 10.399]]}}, "superlattice_before_relaxing": {"cell_A": [[7.894, 0.0, 0.0], [0.0, 7.894, 0.0], [0.0, 0.0, 32.86]], "symbols": ["Si", "Si", "Si", "Si", "Si", "Si", "Ge", "Si", "Si", "Ge", "Si", "Si", "Si", "Si", "Si", "Si", "Si", "Ge", "Ge", "Si", "Si", "Si", "Si", "Ge", "Si", "Si", "Si", "Si", "Si", "Si", "Si", "Ge", "Si", "Si", "Si", "Si", "Si", "Ge", "Si", "Si", "Si", "Ge", "Ge", "Si", "Si", "Si", "Si", "Si", "Si", "Si", "Ge", "Ge", "Si", "Ge", "Si", "Si", "Si", "Ge", "Ge", "Ge", "Ge", "Ge", "Si", "Ge", "Ge", "Ge", "Ge", "Si", "Ge", "Ge", "Ge", "Ge", "Ge", "Ge", "Ge", "Ge", "Ge", "Ge", "Si", "Si", "Si", "Si", "Ge", "Ge", "Si", "Ge", "Ge", "Ge", "Ge", "Ge", "Ge", "Si", "Ge", "Ge", "Ge", "Ge"], "positions_A": [[0.023, 7.888, 0.653], [1.967, 7.893, 2.03], [1.971, 1.949, 3.391], [0.026, 1.973, 4.741], [7.891, 7.887, 6.051], [1.966, 7.866, 7.378], [1.948, 1.978, 8.724], [7.869, 1.974, 10.104], [7.869, 3.954, 0.653], [1.966, 3.947, 2.029], [1.97, 5.944, 3.389], [7.892, 5.92, 4.715], [0.006, 3.954, 6.051], [1.967, 3.976, 7.378], [1.948, 5.917, 8.723], [0.002, 5.921, 10.078], [3.923, 7.887, 0.693], [5.927, 7.865, 2.015], [5.924, 1.999, 3.392], [3.922, 1.973, 4.743], [3.951, 7.887, 6.063], [5.929, 7.894, 7.393], [5.946, 1.969, 8.725], [3.974, 1.974, 10.107], [3.97, 3.956, 0.693], [5.927, 3.976, 2.015], [5.924, 5.897, 3.39], [3.95, 5.92, 4.717], [3.943, 3.954, 6.063], [5.929, 3.947, 7.393], [5.945, 5.924, 8.723], [3.943, 5.921, 10.079], [0.023, 7.888, 11.421], [1.967, 7.893, 12.798], [1.971, 1.949, 14.159], [0.026, 1.973, 15.509], [7.869, 3.954, 11.421], [1.966, 3.947, 12.798], [1.97, 5.944, 14.157], [7.892, 5.92, 15.483], [3.923, 7.887, 11.461], [5.927, 7.865, 12.783], [5.924, 1.999, 14.16], [3.922, 1.973, 15.511], [3.97, 3.956, 11.461], [5.927, 3.976, 12.783], [5.924, 5.897, 14.158], [3.95, 5.92, 15.485], [0.03, 0.025, 16.837], [1.952, 0.001, 18.207], [1.992, 1.943, 19.621], [0.004, 1.944, 21.055], [0.004, 7.888, 22.444], [1.946, 0.003, 23.845], [1.938, 1.969, 25.229], [0.03, 1.97, 26.621], [0.006, 3.922, 16.816], [1.947, 3.946, 18.212], [1.957, 5.951, 19.596], [0.009, 5.952, 21.049], [0.008, 3.956, 22.438], [1.974, 3.944, 23.868], [1.991, 5.925, 25.223], [0.005, 5.924, 26.601], [3.917, 7.864, 16.831], [5.945, 0.006, 18.201], [5.901, 1.969, 19.645], [3.941, 1.969, 21.02], [3.942, 0.026, 22.419], [5.946, 7.87, 23.822], [5.958, 1.965, 25.235], [3.918, 1.965, 26.572], [3.944, 3.977, 16.808], [5.949, 3.941, 18.207], [5.938, 5.925, 19.62], [3.938, 5.925, 21.011], [3.937, 3.92, 22.412], [5.918, 3.971, 23.843], [5.904, 5.929, 25.229], [3.943, 5.93, 26.551], [0.03, 0.025, 27.975], [1.952, 0.001, 29.345], [1.992, 1.943, 30.759], [0.004, 1.944, 32.193], [0.006, 3.922, 27.954], [1.947, 3.946, 29.351], [1.957, 5.951, 30.735], [0.009, 5.952, 32.187], [3.917, 7.864, 27.969], [5.945, 0.006, 29.34], [5.901, 1.969, 30.784], [3.941, 1.969, 32.158], [3.944, 3.977, 27.946], [5.949, 3.941, 29.345], [5.938, 5.925, 30.758], [3.938, 5.925, 32.149]]}, "superlattice_after_relaxing": {"cell_A": [[7.894, 0.0, 0.0], [0.0, 7.894, 0.0], [0.0, 0.0, 32.86]], "symbols": ["Si", "Si", "Si", "Si", "Si", "Si", "Ge", "Si", "Si", "Ge", "Si", "Si", "Si", "Si", "Si", "Si", "Si", "Ge", "Ge", "Si", "Si", "Si", "Si", "Ge", "Si", "Si", "Si", "Si", "Si", "Si", "Si", "Ge", "Si", "Si", "Si", "Si", "Si", "Ge", "Si", "Si", "Si", "Ge", "Ge", "Si", "Si", "Si", "Si", "Si", "Si", "Si", "Ge", "Ge", "Si", "Ge", "Si", "Si", "Si", "Ge", "Ge", "Ge", "Ge", "Ge", "Si", "Ge", "Ge", "Ge", "Ge", "Si", "Ge", "Ge", "Ge", "Ge", "Ge", "Ge", "Ge", "Ge", "Ge", "Ge", "Si", "Si", "Si", "Si", "Ge", "Ge", "Si", "Ge", "Ge", "Ge", "Ge", "Ge", "Ge", "Si", "Ge", "Ge", "Ge", "Ge"], "positions_A": [[0.03, 7.896, 0.707], [1.984, 7.899, 2.045], [1.981, 1.95, 3.405], [0.024, 1.974, 4.738], [7.889, 7.883, 6.041], [1.965, 7.864, 7.371], [1.947, 1.978, 8.716], [7.867, 1.974, 10.091], [7.881, 3.946, 0.697], [1.985, 3.941, 2.041], [1.984, 5.943, 3.392], [7.889, 5.919, 4.697], [0.004, 3.956, 6.043], [1.965, 3.978, 7.372], [1.947, 5.917, 8.715], [0.001, 5.921, 10.063], [3.917, 7.916, 0.665], [5.91, 7.875, 2.016], [5.914, 2.002, 3.4], [3.923, 1.974, 4.758], [3.952, 7.885, 6.065], [5.93, 7.892, 7.387], [5.946, 1.97, 8.716], [3.976, 1.975, 10.102], [3.961, 3.927, 0.654], [5.911, 3.965, 2.005], [5.91, 5.894, 3.376], [3.953, 5.919, 4.723], [3.944, 3.955, 6.067], [5.93, 3.948, 7.388], [5.946, 5.924, 8.715], [3.944, 5.921, 10.071], [0.022, 7.887, 11.399], [1.958, 7.892, 12.778], [1.959, 1.95, 14.131], [0.032, 1.969, 15.507], [7.865, 3.956, 11.402], [1.956, 3.949, 12.778], [1.957, 5.944, 14.136], [7.903, 5.924, 15.503], [3.924, 7.885, 11.455], [5.936, 7.861, 12.768], [5.935, 1.995, 14.143], [3.917, 1.971, 15.452], [3.973, 3.958, 11.458], [5.936, 3.981, 12.778], [5.938, 5.902, 14.158], [3.939, 5.923, 15.437], [0.026, 0.004, 16.841], [1.955, 0.004, 18.205], [1.988, 1.939, 19.629], [0.003, 1.942, 21.065], [0.003, 7.885, 22.448], [1.945, 0.002, 23.852], [1.937, 1.968, 25.237], [0.031, 1.969, 26.631], [0.013, 3.942, 16.82], [1.946, 3.943, 18.225], [1.964, 5.955, 19.598], [0.009, 5.953, 21.046], [0.009, 3.958, 22.443], [1.973, 3.944, 23.876], [1.991, 5.925, 25.231], [0.005, 5.924, 26.61], [3.92, 7.892, 16.819], [5.94, 0.007, 18.206], [5.904, 1.971, 19.65], [3.942, 1.968, 21.023], [3.942, 0.028, 22.427], [5.947, 7.869, 23.827], [5.96, 1.963, 25.243], [3.917, 1.961, 26.579], [3.933, 3.949, 16.807], [5.946, 3.939, 18.204], [5.93, 5.923, 19.621], [3.938, 5.925, 21.021], [3.936, 3.919, 22.42], [5.919, 3.971, 23.851], [5.904, 5.931, 25.236], [3.943, 5.932, 26.557], [0.032, 0.026, 27.986], [1.95, 0.001, 29.363], [1.997, 1.952, 30.766], [0.006, 1.97, 32.194], [0.004, 3.921, 27.964], [1.951, 3.946, 29.349], [1.956, 5.942, 30.743], [0.011, 5.925, 32.204], [3.915, 7.862, 27.982], [5.946, 0.005, 29.348], [5.897, 1.967, 30.791], [3.94, 1.969, 32.179], [3.946, 3.978, 27.946], [5.945, 3.942, 29.355], [5.938, 5.927, 30.77], [3.937, 5.926, 32.165]]}, "run_times": ["r²SCAN+rVV10 relaxation of a strained layer in VASP, 2 runs (32 atoms): 1,953 to 2,370 s each on 16 vCPUs (AMD EPYC, Intel Xeon).", "r²SCAN and HSE06 levels of a strained layer in VASP, 2 runs (32 atoms): 1,020 to 2,718 s each on 16 vCPUs (AMD EPYC).", "r²SCAN levels of a strained layer, without and with spin–orbit coupling, in VASP, 2 runs (32 atoms): 543 to 808 s each on 16 vCPUs (AMD EPYC, Intel Xeon).", "r²SCAN relaxation of the superlattice in VASP (96 atoms): 655 s on 60 vCPUs (AMD EPYC)."]}